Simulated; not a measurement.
{"material": "Cu(111) on CaMoO₄(112) (scheelite structure)", "family": "metal films on oxides and halides", "design": {"metal": "Cu(111)", "substrate": "CaMoO4(112)"}, "interface": "Cu(111) on CaMoO₄(112) (scheelite structure)", "metal_structure": "fcc", "model": "A clean film on a clean face, at 0 K. It is strained to a common cell with at least six of its atoms to a layer, and never to a smaller one or a multiple of that, even where the two lattices match, so it usually meets the face at many different sites. The work of adhesion is the work to part them, or twice the metal's surface energy if that is less. The contact angle follows from it by the Young–Dupré equation.", "method": "r²SCAN+rVV10 with PAW at 450 eV, in the DFT code. The learned potential PET-MAD searched for the face's reconstruction and the film's placing, and DFT relaxed the lowest that it found, with the ceramic's lower half held and the film's outer layers rigid. There is no dipole correction. Each material's crystal and surface energy, and an insulator's band edges, were calculated once beforehand, and aren't among this design's timed runs.", "check_against_measurements": {"summary": "The work of adhesion was compared with published wetting, mostly read at second hand (Harding 1970, Ogino 1973, Li 1992, Gladkikh 2015, and others). Nearly all is of liquid drops, whose works were divided by 0.78, the median ratio of the liquids' measured tensions to the calculated surface energies. On 46 pairs, changes were 0.73 J/m² off, against 0.84 for predicting none, but changes of substrate alone were no better than predicting none, and Fe, Co and Ni on silica came out about 1 J/m² too low. So the least change is supported only for a change of metal. A single contact angle, fitted to all pairs, does better, at 0.60. Pairs that reacted in the laboratory were left out, though some are allowed here, such as Ti on MgO. The angle was not scored, and the height and the barrier are unchecked. Three pairs that were found later, on Y₂O₃ and BaTiO₃, were missed by 0.4 to 0.6 J/m², and leave those figures nearly as they are. Only 16 of the listed crystals were compared, so the rest are unchecked, as are films of Sb, Bi and compounds.", "properties": {"work of adhesion": {"bar": "missed, with an error in a change of 0.73 J/m² where at most 0.45 was allowed, and 73% of signs right where 80% were needed", "least_change_taken_as_resolved": "0.8 J/m²"}}, "failed": {"a work of adhesion's change between two substrates": "an error in a change of 0.68 J/m², against a bar of 0.45 and 0.60 for predicting no change"}}, "known_limit": "The work to part is the strained film's, while the metal's surface energy is the unstrained one. The contact angle, the cap on the work of adhesion and any interface energy therefore mix the two, and may be biased where the strain changes the film's area by over 5%, as it does in this cell. The size of that bias wasn't calculated.", "warnings": ["A barrier below about 1 eV may be no barrier at all, since r²SCAN's Fermi level stops near its own conduction edge, which lies up to 0.8 eV below HSE06's.", "There is no Hubbard U, and no spin unless the metal is a magnet, so electrons that pass to the oxide's cations are poorly described."], "work_of_adhesion_J_per_m2": 0.76, "work_to_part_J_per_m2": 0.76, "work_to_part_before_sides_relax_J_per_m2": 0.97, "work_to_part_by_PET_MAD_J_per_m2": 0.55, "given_back_as_sides_relax_J_per_m2": {"film": 0.06, "ceramic": 0.15}, "contact_angle_degrees": 126, "metal_surface_energy_J_per_m2": 1.85, "ceramic_surface_energy_mean_of_both_faces_J_per_m2": 0.8, "first_layer_above_highest_ceramic_atom_angstrom": 1.39, "first_layer_to_nearest_ceramic_atom": {"Cu–O": {"least_angstrom": 1.98, "mean_angstrom": 2.64, "film_atoms": 17, "film_atoms_near_the_least": 8, "near_means_within_angstrom": 0.35}, "Cu–Ca": {"least_angstrom": 3.14, "mean_angstrom": 3.65, "film_atoms": 17, "film_atoms_near_the_least": 4, "near_means_within_angstrom": 0.35}, "Cu–Mo": {"least_angstrom": 3.22, "mean_angstrom": 3.8, "film_atoms": 17, "film_atoms_near_the_least": 8, "near_means_within_angstrom": 0.35}}, "in_the_top_angstrom_of_a_cell_of_the_bare_face": "2 O", "area_angstrom2": 99.2, "film_principal_strains": [0.0569, 0.0059], "angle_as_laid_between_film_shortest_in_plane_bond_and_face_shortest_repeat_degrees": 20.0, "k_mesh": [4, 2, 1], "electron_barrier_with_HSE06_edges_eV": 0.63, "ceramic_HSE06_gap_on_its_mesh_eV": 4.86, "barrier_range_over_the_middle_atoms_eV": 0.6, "barrier_definition": "The bulk's HSE06 conduction edge, lined up on the electrostatic potential at the slab's middle atoms, less the slab's r²SCAN+rVV10 Fermi level. The range is the span of those atoms' line-ups. That span is between single sites of a thin, relaxed slab, and isn't the mean's error. In 173 test designs the innermost atoms alone moved the mean by at most about 0.25 eV.", "bulk_HSE06_and_r2SCAN_edges_seconds_on_16_CPUs": 61, "crystals": ["CaMoO₄ is indexed in I41/a, with a = 5.202 Å, c = 11.306 Å, as DFT relaxed it. It started from the Crystallography Open Database's entry 1570754, which PET-MAD relaxed first."], "structure_relaxed_by_PET_MAD": {"cell_angstrom": [[0.0, 6.744, 0.0], [-14.713, 0.0, 0.0], [0.0, 0.0, 28.015]], "elements": ["O", "O", "O", "O", "O", "O", "O", "O", "Ca", "Ca", "Ca", "Ca", "Mo", "Mo", "Mo", "Mo", "O", "O", "O", "O", "O", "O", "O", "O", "O", "O", "O", "O", "O", "O", "O", "O", "Ca", "Ca", "Ca", "Ca", "Mo", "Mo", "Mo", "Mo", "O", "O", "O", "O", "O", "O", "O", "O", "O", "O", "O", "O", "O", "O", "O", "O", "Ca", "Ca", "Ca", "Ca", "Mo", "Mo", "Mo", "Mo", "O", "O", "O", "O", "O", "O", "O", "O", "Cu", "Cu", "Cu", "Cu", "Cu", "Cu", "Cu", "Cu", "Cu", "Cu", "Cu", "Cu", "Cu", "Cu", "Cu", "Cu", "Cu", "Cu", "Cu", "Cu", "Cu", "Cu", "Cu", "Cu", "Cu", "Cu", "Cu", "Cu", "Cu", "Cu", "Cu", "Cu", "Cu", "Cu", "Cu", "Cu", "Cu", "Cu", "Cu", "Cu", "Cu", "Cu", "Cu", "Cu", "Cu", "Cu", "Cu", "Cu", "Cu", "Cu", "Cu", "Cu", "Cu", "Cu", "Cu", "Cu", "Cu", "Cu", "Cu", "Cu", "Cu", "Cu", "Cu", "Cu", "Cu", "Cu", "Cu", "Cu"], "positions_angstrom": [[-1.695, 5.919, 5.5], [-9.052, 5.919, 5.5], [-1.399, 2.214, 6.372], [-8.756, 2.214, 6.372], [-6.949, 4.402, 6.59], [-14.306, 4.402, 6.59], [-5.829, 1.802, 6.787], [-13.186, 1.802, 6.787], [-5.646, 6.228, 7.315], [-13.003, 6.228, 7.315], [-3.587, 2.626, 7.288], [-10.944, 2.626, 7.288], [-1.885, 6.106, 7.173], [-9.242, 6.106, 7.173], [-14.657, 2.782, 7.171], [-7.3, 2.782, 7.171], [-3.403, 0.334, 7.366], [-10.76, 0.334, 7.366], [-2.314, 4.508, 7.869], [-9.671, 4.508, 7.869], [-0.401, 0.045, 7.966], [-7.758, 0.045, 7.966], [-5.136, 4.104, 8.541], [-12.493, 4.104, 8.541], [-0.275, 2.772, 8.938], [-7.632, 2.772, 8.938], [-5.15, 0.11, 9.483], [-12.507, 0.11, 9.483], [-3.348, 2.328, 9.581], [-10.704, 2.328, 9.581], [-2.224, 6.48, 10.025], [-9.581, 6.48, 10.025], [-1.839, 4.098, 10.274], [-9.196, 4.098, 10.274], [0.0, 0.726, 10.274], [-7.357, 0.726, 10.274], [-5.518, 4.098, 10.274], [-12.874, 4.098, 10.274], [-3.678, 0.726, 10.274], [-11.035, 0.726, 10.274], [-6.957, 5.096, 10.656], [-14.312, 5.1, 10.646], [-5.837, 2.509, 11.02], [-13.199, 2.505, 11.013], [-4.056, 4.691, 11.1], [-11.423, 4.706, 11.106], [-1.503, 2.027, 11.652], [-8.866, 2.103, 11.68], [-4.004, 0.71, 12.04], [-11.364, 0.73, 12.039], [-1.471, 4.723, 12.55], [-8.846, 4.865, 12.61], [-6.91, 0.342, 12.715], [-14.274, 0.292, 12.755], [-5.823, 4.492, 13.235], [-13.195, 4.462, 13.231], [-5.538, 2.153, 13.351], [-12.904, 2.154, 13.332], [-3.603, 5.348, 13.312], [-11.0, 5.459, 13.348], [-1.866, 1.968, 13.387], [-9.254, 2.164, 13.412], [-14.711, 5.4, 13.295], [-7.318, 5.468, 13.314], [-3.317, 2.96, 13.718], [-10.737, 3.122, 13.682], [-2.154, 0.332, 14.022], [-9.588, 0.58, 14.125], [-0.428, 2.569, 14.258], [-7.813, 2.829, 14.245], [-7.57, 5.713, 15.072], [-0.324, 5.406, 15.045], [-4.606, 7.057, 16.422], [-3.779, 11.436, 16.497], [-2.961, 9.089, 16.477], [-7.118, 7.408, 16.46], [-6.229, 11.744, 16.48], [-5.454, 9.378, 16.52], [-9.836, 7.732, 16.363], [-9.028, 5.326, 16.457], [-8.042, 9.71, 16.357], [-12.357, 8.214, 16.459], [-11.526, 5.813, 16.497], [-10.69, 10.159, 16.382], [-14.945, 8.739, 16.346], [-14.008, 6.346, 16.461], [-13.156, 10.602, 16.495], [-16.824, 6.741, 16.325], [-15.978, 11.057, 16.479], [-4.251, 8.485, 18.488], [-3.347, 6.149, 18.432], [-2.516, 10.495, 18.466], [-6.89, 8.866, 18.443], [-5.98, 6.5, 18.467], [-5.135, 10.872, 18.479], [-9.444, 9.266, 18.371], [-8.59, 6.886, 18.424], [-7.723, 11.234, 18.433], [-12.036, 9.697, 18.468], [-11.155, 7.316, 18.455], [-10.305, 11.647, 18.452], [-14.656, 10.121, 18.43], [-13.799, 7.746, 18.429], [-12.938, 5.352, 18.478], [-16.344, 8.128, 18.372], [-15.515, 5.771, 18.438], [-3.917, 9.971, 20.459], [-3.051, 7.591, 20.459], [-2.186, 5.211, 20.459], [-6.513, 10.368, 20.459], [-5.648, 7.988, 20.459], [-4.782, 5.608, 20.459], [-9.11, 10.765, 20.459], [-8.244, 8.384, 20.459], [-7.379, 6.004, 20.459], [-11.706, 11.162, 20.459], [-10.841, 8.781, 20.459], [-9.975, 6.401, 20.459], [-14.303, 11.558, 20.459], [-13.437, 9.178, 20.459], [-12.572, 6.798, 20.459], [-16.034, 9.575, 20.459], [-15.168, 7.194, 20.459], [-4.494, 7.062, 22.515], [-3.628, 11.426, 22.515], [-2.763, 9.046, 22.515], [-7.09, 7.459, 22.515], [-6.225, 11.823, 22.515], [-5.359, 9.442, 22.515], [-9.687, 7.856, 22.515], [-8.821, 5.475, 22.515], [-7.956, 9.839, 22.515], [-12.283, 8.252, 22.515], [-11.418, 5.872, 22.515], [-10.552, 10.236, 22.515], [-14.88, 8.649, 22.515], [-14.014, 6.269, 22.515], [-13.149, 10.633, 22.515], [-16.611, 6.665, 22.515], [-15.745, 11.029, 22.515]]}, "structure_relaxed_by_DFT": {"cell_angstrom": [[0.0, 6.744, 0.0], [-14.713, 0.0, 0.0], [0.0, 0.0, 28.015]], "elements": ["O", "O", "O", "O", "O", "O", "O", "O", "Ca", "Ca", "Ca", "Ca", "Mo", "Mo", "Mo", "Mo", "O", "O", "O", "O", "O", "O", "O", "O", "O", "O", "O", "O", "O", "O", "O", "O", "Ca", "Ca", "Ca", "Ca", "Mo", "Mo", "Mo", "Mo", "O", "O", "O", "O", "O", "O", "O", "O", "O", "O", "O", "O", "O", "O", "O", "O", "Ca", "Ca", "Ca", "Ca", "Mo", "Mo", "Mo", "Mo", "O", "O", "O", "O", "O", "O", "O", "O", "Cu", "Cu", "Cu", "Cu", "Cu", "Cu", "Cu", "Cu", "Cu", "Cu", "Cu", "Cu", "Cu", "Cu", "Cu", "Cu", "Cu", "Cu", "Cu", "Cu", "Cu", "Cu", "Cu", "Cu", "Cu", "Cu", "Cu", "Cu", "Cu", "Cu", "Cu", "Cu", "Cu", "Cu", "Cu", "Cu", "Cu", "Cu", "Cu", "Cu", "Cu", "Cu", "Cu", "Cu", "Cu", "Cu", "Cu", "Cu", "Cu", "Cu", "Cu", "Cu", "Cu", "Cu", "Cu", "Cu", "Cu", "Cu", "Cu", "Cu", "Cu", "Cu", "Cu", "Cu", "Cu", "Cu", "Cu", "Cu"], "positions_angstrom": [[-1.695, 5.919, 5.5], [-9.052, 5.919, 5.5], [-1.399, 2.214, 6.372], [-8.756, 2.214, 6.372], [-6.949, 4.402, 6.59], [-14.306, 4.402, 6.59], [-5.829, 1.802, 6.787], [-13.186, 1.802, 6.787], [-5.646, 6.228, 7.315], [-13.003, 6.228, 7.315], [-3.587, 2.626, 7.288], [-10.944, 2.626, 7.288], [-1.885, 6.106, 7.173], [-9.242, 6.106, 7.173], [-14.657, 2.782, 7.171], [-7.3, 2.782, 7.171], [-3.403, 0.334, 7.366], [-10.76, 0.334, 7.366], [-2.314, 4.508, 7.869], [-9.671, 4.508, 7.869], [-0.401, 0.045, 7.966], [-7.758, 0.045, 7.966], [-5.136, 4.104, 8.541], [-12.493, 4.104, 8.541], [-0.275, 2.772, 8.938], [-7.632, 2.772, 8.938], [-5.15, 0.11, 9.483], [-12.507, 0.11, 9.483], [-3.348, 2.328, 9.581], [-10.704, 2.328, 9.581], [-2.224, 6.48, 10.025], [-9.581, 6.48, 10.025], [-1.839, 4.098, 10.274], [-9.196, 4.098, 10.274], [0.0, 0.726, 10.274], [-7.357, 0.726, 10.274], [-5.518, 4.098, 10.274], [-12.874, 4.098, 10.274], [-3.678, 0.726, 10.274], [-11.035, 0.726, 10.274], [-6.968, 5.096, 10.589], [-14.324, 5.097, 10.585], [-5.826, 2.498, 10.976], [-13.181, 2.495, 10.974], [-4.057, 4.716, 11.071], [-11.423, 4.73, 11.074], [-1.518, 2.027, 11.573], [-8.877, 2.091, 11.598], [-4.016, 0.72, 12.019], [-11.368, 0.732, 12.023], [-1.491, 4.713, 12.503], [-8.867, 4.866, 12.53], [-6.909, 0.346, 12.651], [-14.271, 0.299, 12.664], [-5.831, 4.476, 13.121], [-13.209, 4.439, 13.13], [-5.57, 2.162, 13.362], [-12.926, 2.143, 13.358], [-3.602, 5.314, 13.336], [-10.989, 5.431, 13.344], [-1.878, 1.959, 13.322], [-9.258, 2.147, 13.345], [-14.713, 5.403, 13.222], [-7.328, 5.46, 13.241], [-3.33, 2.947, 13.681], [-10.74, 3.104, 13.648], [-2.162, 0.323, 13.951], [-9.564, 0.559, 14.062], [-0.445, 2.539, 14.212], [-7.825, 2.814, 14.188], [-7.55, 5.659, 14.993], [-0.295, 5.419, 14.966], [-4.6, 7.052, 16.384], [-3.764, 11.435, 16.436], [-2.947, 9.085, 16.417], [-7.101, 7.409, 16.412], [-6.211, 11.739, 16.411], [-5.441, 9.381, 16.458], [-9.833, 7.738, 16.301], [-9.031, 5.335, 16.398], [-8.041, 9.702, 16.298], [-12.356, 8.222, 16.411], [-11.526, 5.822, 16.42], [-10.687, 10.167, 16.332], [-14.946, 8.728, 16.298], [-13.993, 6.348, 16.395], [-13.153, 10.604, 16.443], [-16.828, 6.727, 16.286], [-15.964, 11.051, 16.414], [-4.241, 8.492, 18.418], [-3.348, 6.15, 18.374], [-2.514, 10.502, 18.393], [-6.876, 8.882, 18.376], [-5.975, 6.503, 18.403], [-5.126, 10.876, 18.409], [-9.439, 9.273, 18.307], [-8.581, 6.895, 18.343], [-7.712, 11.249, 18.35], [-12.026, 9.695, 18.402], [-11.148, 7.315, 18.386], [-10.311, 11.652, 18.381], [-14.647, 10.135, 18.359], [-13.794, 7.755, 18.365], [-12.928, 5.354, 18.406], [-16.345, 8.131, 18.31], [-15.503, 5.778, 18.353], [-3.905, 9.988, 20.372], [-3.04, 7.607, 20.372], [-2.174, 5.227, 20.372], [-6.502, 10.384, 20.372], [-5.636, 8.004, 20.372], [-4.771, 5.624, 20.372], [-9.098, 10.781, 20.372], [-8.233, 8.401, 20.372], [-7.367, 6.02, 20.372], [-11.695, 11.178, 20.372], [-10.829, 8.798, 20.372], [-9.964, 6.417, 20.372], [-14.291, 11.575, 20.372], [-13.426, 9.194, 20.372], [-12.56, 6.814, 20.372], [-16.022, 9.591, 20.372], [-15.157, 7.211, 20.372], [-4.482, 7.078, 22.428], [-3.617, 11.442, 22.428], [-2.751, 9.062, 22.428], [-7.079, 7.475, 22.428], [-6.213, 11.839, 22.428], [-5.348, 9.459, 22.428], [-9.675, 7.872, 22.428], [-8.81, 5.492, 22.428], [-7.944, 9.856, 22.428], [-12.272, 8.269, 22.428], [-11.406, 5.888, 22.428], [-10.541, 10.252, 22.428], [-14.868, 8.665, 22.428], [-14.003, 6.285, 22.428], [-13.137, 10.649, 22.428], [-16.599, 6.682, 22.428], [-15.734, 11.046, 22.428]]}, "run_times": ["search of a film's placings with PET-MAD (140 atoms): 236 s on 16 vCPUs (AMD EPYC).", "r²SCAN+rVV10 relaxation of a slab, 5 runs (68 to 140 atoms): 72 to 522 s each on 16 vCPUs (AMD EPYC).", "r²SCAN+rVV10 levels of a slab (140 atoms): 198 s on 16 vCPUs (AMD EPYC)."]}